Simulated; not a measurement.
{"formula": "Zn3V2O8", "space_group": "Cmce", "property": "Bader charges", "method": {"name": "r²SCAN, with Bader's analysis of the density", "program": "our DFT code", "known_error": "In our tests on over 100 crystals, our DFT code's and VASP's mean charges of an element differed by 0.01 e in the median, and by about 0.3 e at most, in perchlorates, where our DFT code's match a calculation with all the electrons."}, "notes": ["Sites are numbered by element in the order of the structure's list, and are given only where an element's atoms differ by 0.05 e or more.", "A Bader charge is not an oxidation state: in a salt it's usually smaller, and in an alloy it also counts how the atoms share the space.", "Our own script averages the atoms' charges, and gives any maximum of the density on a bond between two like atoms of a non-metal or metalloid to those atoms.", "The remaining notes are on the crystal's structure and ground state.", "In our tests on thirteen oxides of pentavalent V, the gap in r²SCAN was from 13% narrower than the measured one to 30% wider, and more often wider."], "values": {"mean_charges_e": {"Zn": 1.43, "V": 2.27, "O": -1.1}, "charges_of_unlike_sites_e": {"O1": -1.19, "O2": -1.1, "O3": -1.06}, "mean_basin_volumes_Å3": {"Zn": 8.5, "V": 7.5, "O": 12.9}}, "structure": {"cell": {"a": 6.052, "b": 11.54, "c": 8.243}, "sites": [["Zn", "4a", 0, 0, 0], ["Zn", "8e", 0.25, 0.1361, 0.25], ["V", "8f", 0, 0.1223, 0.6202], ["O", "8f", 0, 0.0005, 0.7547], ["O", "8f", 0, 0.2501, 0.2277], ["O", "16g", 0.2284, 0.1183, 0.5011]], "relaxed_in": "r²SCAN", "starting_structure": "a calculated one from the Materials Project"}, "ground_state": {"method": "r²SCAN", "program": "our DFT code", "energy_above_hull_meV_per_atom": 0, "magnetic_order": "none"}, "run_times": {"this_property": ["Our DFT code, r²SCAN single point with Bader charges (26 atoms, 144 k-points): 9 s on 16 vCPUs (AMD EPYC)."]}}